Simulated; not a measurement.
{"formula": "PuOCl4", "space_group": "I4/m", "property": "band gap", "method": {"name": "HSE06, without phonons or spin–orbit coupling", "program": "dft", "known_error": "We have no test on such magnets, and in our tests on four magnetic dioxides of actinides HSE06 missed the measured gap by 0.3 eV on average."}, "notes": ["Whether the gap is direct is judged in the zone of the magnetic cell, which is twice as large as the crystal's primitive cell and folds its bands.", "HSE06 with spin–orbit coupling isn't set up here for magnets.", "Spin–orbit coupling, which is left out, splits a partly filled f shell, and may change this gap markedly.", "The remaining notes are on the crystal's structure and ground state.", "A partly filled 5f shell has several states in r²SCAN, and a calculation can end in one that is up to 0.1 eV per atom above the lowest, with another gap and another ranking of the magnetic orders.", "r²SCAN puts the filled 5f levels of plutonium too high and the empty ones too low, so the real gap may be much wider than r²SCAN's, as it was by 1.5 to 2 eV in our tests of three dioxides.", "r²SCAN+rVV10 can choose the wrong magnetic order, or give one to a crystal that really has none."], "caution": "The crystal's structure or ground state is in some doubt; see the notes after the results.", "structure": {"cell": {"a": 8.71, "c": 4.036}, "sites": [["Pu", "2a", 0, 0, 0], ["O", "2b", 0, 0, 0.5], ["Cl", "8h", 0.0731, 0.2729, 0]], "relaxed_in": "r²SCAN+rVV10", "starting_structure": "a calculated one from the Alexandria database"}, "values": {"band_gap_eV": 1.72, "gap_type": "indirect", "least_direct_gap_eV": 1.77, "band_gap_with_spin_orbit_eV": null}, "ground_state": {"method": "r²SCAN+rVV10", "program": "dft", "energy_above_hull_meV_per_atom": 191, "band_gap_eV": 0.62, "magnetic_order": "antiferromagnetic"}, "notes_on_the_results": {"notes": ["The remaining notes are on the crystal's structure and ground state.", "The ground state's moments on plutonium are the spins alone, without the orbital moments that spin–orbit coupling brings. The real moments on plutonium, and their order, may be quite different, or they may vanish.", "In its magnetic order, a distortion strains the crystal by up to 0.6% and shifts atoms by up to 0.02 Å, which is averaged out in the structure that is given."]}, "run_times": {"this_property": ["HSE06 single point with band energies (12 atoms, 36 k-points, bands at 9 k-points, spin-polarised): 8.5 min on 16 vCPUs (Intel Xeon).", "PBEsol+U single point, 2 runs (12 atoms, 12 k-points, spin-polarised): 4 to 6 s each on 4 vCPUs (AMD EPYC).", "PBEsol+U search for the lowest filling of the orbitals (12 atoms, 12 k-points, spin-polarised, light settings): 17 s on 4 vCPUs (AMD EPYC).", "HSE06 single point (12 atoms, 36 k-points, spin-polarised): 3.8 min on 16 vCPUs (Intel Xeon).", "Together these used 3.3 vCPU-hours."]}}